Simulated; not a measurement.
{"formula": "CaRuZn3", "space_group": "Cmcm", "property": "optical response and colour of a metal", "method": {"name": "r²SCAN", "program": "dft", "known_error": "In our tests on 21 metals, its reflectance near 633 nm missed the measured one by 4 percentage points in the median, but by 19 to 28 in copper, TiN and AuAl₂, and in an earlier test by 38 in VN."}, "notes": ["The spectrum is that of independent particles, without local fields or spin–orbit coupling. The free electrons' damping isn't calculated, but taken as 0.1 eV. The transitions between bands are smeared by 0.1 eV, and their lifetimes, which would smooth peaks and dips, are left out.", "A reflectance is a flat surface's at normal incidence, and the colour is that of its mirror reflection in daylight. They and ε are means over polarisations. The film is free-standing and has that mean ε, and the sunlight is AM1.5G. The sphere is far smaller than the wavelength, and a value for a range is a mean over photon energy.", "The lowest plasmon is taken as the first energy at which ε₁ rises through zero with an ε₂ under 2, or under 5 if that zero is sharp. The strongest peak of energy loss can lie far higher. Over 8 eV ε₁ often grazes zero, so the plasmon can be many eV wide, and another zero could have counted. Its energy hasn't been tested against measurement."], "structure": {"cell": {"a": 5.672, "b": 12.229, "c": 5.091}, "sites": [["Ca", "4c", 0, 0.4005, 0.25], ["Ru", "4a", 0, 0, 0], ["Zn", "4c", 0, 0.8101, 0.25], ["Zn", "8g", 0.2293, 0.1501, 0.25]], "relaxed_in": "r²SCAN", "starting_structure": "a calculated one from the Alexandria database"}, "values": {"unscreened_plasma_energy_of_free_electrons_eV": 3.83, "least_unscreened_plasma_energy_over_polarisations_eV": 3.69, "polarisation_of_plasmon_and_onset": "none, as they are those of the mean ε", "lowest_plasmon_eV": 12.77, "interband_onset_eV": null, "reflectance_percent": {"450 nm": 58, "550 nm": 57, "633 nm": 58, "650 nm": 59}, "permittivity_at_633_nm": {"ε1": -4.9, "ε2": 20}, "interband_ε2": {"0.5 eV": 71, "0.75 eV": 44, "1 eV": 40, "1.25 eV": 30, "1.5 eV": 24, "2 eV": 20, "3 eV": 13, "5 eV": 5.1}, "plasmonic_quality_−ε1/ε2_at_633_nm": 0.24, "colour_CIELAB": {"L*": 80, "a*": 0, "b*": 0, "C*": 1}, "sunlight_absorbed_by_an_opaque_piece_percent": 38, "daylight_through_a_10_nm_film_percent": 23, "width_of_hyperbolic_range_eV": 0.0, "absorption_of_a_small_sphere_in_water_um2_per_um3": {"400 to 700 nm": 15, "700 to 1350 nm": 5.4}, "mean_interband_ε2_from_800_to_2500_nm": 39}, "ground_state": {"method": "r²SCAN", "program": "dft", "energy_above_hull_meV_per_atom": 69, "magnetic_order": "none"}, "notes_on_the_results": {"notes": ["The free electrons' plasma energy is 3.83 eV (3.8 along a, 3.7 along b and 4.0 along c). With the transitions between bands, the lowest plasmon lies at 12.77 eV, where the mean ε₁ rises through zero and ε₂, with the free electrons' part, is 0.85.", "The mean ε₂ of the transitions between bands is already over 1 at 0.3 eV, the lowest energy that is looked at, so no onset is given. A clear window, in which it stays under 1 just above the plasmon, is looked for only where the plasmon lies under 5 eV.", "At 633 nm, by axis, ε is 1.5 + 15i along a, −13 + 23i along b and −3.8 + 24i along c. Depending on the polarisation, it reflects 47% along a, 68% along b and 60% along c, a contrast of 21 points.", "The absorption of a small sphere of it in water has no strong, clear peak between 0.5 and 5 eV, but rises to 102 μm² per μm³ by 5 eV. The sphere's plasmon needs ε₁ near −3.5 and a small ε₂.", "From 1.54 eV to 2.46 eV, ε₁ is negative for one polarisation and positive for another. But to count as hyperbolic it has to be larger in size than ε₂ in both, and no such range is 0.05 eV wide. Within that stretch it comes nearest at 2.16 eV, where ε is 3.3 + 16i along a, −9.7 + 20i along b and −2.9 + 21i along c."]}, "run_times": {"this_property": ["r²SCAN single point with independent-particle optics (10 atoms, 360 k-points, 180-point k-mesh for the optics, 137 bands, k·p interpolation between the k-points): 99 s on 4 vCPUs (AMD EPYC)."]}}